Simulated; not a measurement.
{"formula": "Cd2OSe", "space_group": "I-42d", "property": "second-order optical susceptibility", "method": {"name": "r²SCAN perturbation theory to third order, for the electrons at low frequency with the ions held", "program": "The DFT code, with our own scripts for the figures over directions", "known_error": "The error of these figures isn't known, since our tests against measurement counted no such run."}, "notes": ["The response has local fields but no excitons, and keeps r²SCAN's own gap, which is about 0.3 eV on its k-mesh, though a mesh can miss the band edges.", "A direction in square brackets is a lattice vector's.", "The remaining notes are on the crystal's structure and ground state.", "The gap of an oxide of Zn, Cd, In or tetravalent Sn in r²SCAN is often half the real one."], "caution": "Some of these results are doubtful; see the notes after them.", "values": {"powder_d_pm_per_V": null, "largest_d_with_pump_and_harmonic_polarised_alike_pm_per_V": null}, "structure": {"cell": {"a": 5.609, "c": 10.962}, "sites": [["Cd", "8d", 0.1815, 0.25, 0.125], ["O", "4a", 0, 0, 0], ["Se", "4b", 0, 0, 0.5]], "relaxed_in": "r²SCAN", "starting_structure": "a calculated one from the Alexandria database"}, "ground_state": {"method": "r²SCAN", "program": "dft", "energy_above_hull_meV_per_atom": 84, "magnetic_order": "none"}, "notes_on_the_results": {"notes": ["This run failed a check, so its figures are only in these notes, as calculated, and aren't given as values. In r²SCAN the gap is only 0.29 eV, under our limit of 0.3 eV, below which a response of third order may be far off. In r²SCAN the least direct gap is only 0.29 eV, under our limit of 0.7 eV, below which a response of third order depends strongly on the gap, and may not be converged.", "d = χ⁽²⁾/2 in pm/V, with x, y and z along a, b and c: d₁₄ = +7.90, and symmetry gives the rest.", "Kurtz and Perry's root mean square over orientations, as for a powder, is 6.67 pm/V. With the pump and its harmonic polarised alike, d reaches 9.12 pm/V, along [221].", "The electrons' refractive index at low frequency is 2.667 for light polarised across c and 2.898 along it. Miller's ratio, the powder's d over the cube of the mean susceptibility of 6.54, is 0.024 pm/V. The run bounds its own numerical error at 0.15 pm/V in an entry of d."]}, "run_times": {"this_property": ["r²SCAN DFPT Raman tensors and χ⁽²⁾ with their ground state (8 atoms, 4×4×4 k-mesh, 8×8×8 k-mesh for the density and further k-points of its own for the field's response): 4.7 min on 16 vCPUs (AMD EPYC)."]}}